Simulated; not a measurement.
{"formula": "Ba6Ag2P", "space_group": "P2_1/c", "property": "Bader charges", "method": {"name": "r²SCAN, with Bader's analysis of the density", "program": "our DFT code", "known_error": "In our tests on over 100 crystals, our DFT code's and VASP's mean charges of an element differed by 0.01 e in the median, and by about 0.3 e at most, in perchlorates, where our DFT code's match a calculation with all the electrons."}, "notes": ["Sites are numbered by element in the order of the structure's list, and are given only where an element's atoms differ by 0.05 e or more.", "A Bader charge is not an oxidation state: in a salt it's usually smaller, and in an alloy it also counts how the atoms share the space.", "Our own script averages the atoms' charges, and gives any maximum of the density on a bond between two like atoms of a non-metal or metalloid to those atoms.", "Electrons between the atoms, as in an electride, count as an atom's unless the density has a maximum there."], "caution": "The crystal's structure or ground state is in some doubt; see the notes after the results.", "structure": {"cell": {"a": 8.054, "b": 8.8, "c": 14.314, "beta": 122.04}, "sites": [["Ba", "4e", 0.0874, 0.0543, 0.2376], ["Ba", "4e", 0.2412, 0.6939, 0.0732], ["Ba", "4e", 0.3844, 0.1779, 0.069], ["Ag", "4e", 0.3104, 0.1044, 0.7602], ["P", "2a", 0, 0, 0]], "relaxed_in": "r²SCAN", "starting_structure": "a calculated one from the Alexandria database"}, "values": {"mean_charges_e": {"Ba": 0.9, "Ag": -1.72, "P": -1.96}, "charges_of_unlike_sites_e": {"Ba1": 0.83, "Ba2": 0.88, "Ba3": 0.99}, "mean_basin_volumes_Å3": {"Ba": 44.9, "Ag": 59.4, "P": 42.0}}, "ground_state": {"method": "r²SCAN", "program": "our DFT code", "energy_above_hull_meV_per_atom": 50, "magnetic_order": "none", "kind_of_order_is_decided_in_this_method": false}, "notes_on_the_results": {"notes": ["The remaining notes are on the crystal's structure and ground state.", "A rougher run with a net moment of 2 μB held in the primitive cell lay 8.6 meV per atom lower, so a state with moments probably lies lower."]}, "run_times": {"this_property": ["Our DFT code, r²SCAN single point with Bader charges (18 atoms, 96 k-points): 44 s on 16 vCPUs (Intel Xeon)."]}}